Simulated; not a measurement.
{"formula": "C10H14Cl2N8O3", "space_group": "P-1", "property": "effective masses", "method": {"name": "r²SCAN+rVV10 without spin–orbit coupling or phonons, as the bare bands' conductivity masses, averaged over each edge's carriers at 300 K", "program": "The DFT code and BoltzTraP2 26.3.1"}, "notes": ["A carrier's mass is the harmonic mean over directions.", "The distance to the next band is the least at one k-point, among the states within 0.1 eV of the edge.", "Values are capped at 50 mₑ. A heavier mass is only rough, and the interpolation's noise can make it far too light.", "Coordinates of k are in the reciprocal axes of the conventional cell.", "The remaining notes are on the crystal's structure and ground state.", "In a crystal of molecules, the gap in r²SCAN+rVV10 was typically 35 to 45% narrower than by G₀W₀ in our tests."], "caution": "Some of these results are doubtful; see the notes after them.", "structure": {"cell": {"a": 8.275, "b": 9.205, "c": 10.725, "alpha": 72.08, "beta": 77.09, "gamma": 75.26}, "sites": [["C", "2i", 0.0137, 0.2047, 0.4522], ["C", "2i", 0.1317, 0.7963, 0.9591], ["C", "2i", 0.1335, 0.4382, 0.3593], ["C", "2i", 0.1664, 0.9346, 0.8794], ["C", "2i", 0.1766, 0.2784, 0.5811], ["C", "2i", 0.2338, 0.8201, 0.1413], ["C", "2i", 0.2408, 0.0246, 0.9307], ["C", "2i", 0.4278, 0.2796, 0.1099], ["C", "2i", 0.4326, 0.0834, 0.3014], ["C", "2i", 0.4793, 0.6992, 0.717], ["H", "2i", 0.0379, 0.7523, 0.6401], ["H", "2i", 0.0882, 0.8095, 0.4633], ["H", "2i", 0.0997, 0.0922, 0.4548], ["H", "2i", 0.077, 0.268, 0.6673], ["H", "2i", 0.1331, 0.6328, 0.1465], ["H", "2i", 0.1396, 0.9775, 0.7791], ["H", "2i", 0.2057, 0.5116, 0.3792], ["H", "2i", 0.2404, 0.3695, 0.5782], ["H", "2i", 0.2685, 0.1684, 0.5918], ["H", "2i", 0.3196, 0.0228, 0.1031], ["H", "2i", 0.3527, 0.2752, 0.9431], ["H", "2i", 0.3626, 0.8773, 0.3319], ["H", "2i", 0.4312, 0.4422, 0.933], ["H", "2i", 0.4368, 0.9017, 0.4663], ["O", "2i", 0.0838, 0.4714, 0.251], ["O", "2i", 0.2587, 0.7698, 0.2572], ["O", "2i", 0.2764, 0.1525, 0.8688], ["N", "2i", 0.1054, 0.3155, 0.4605], ["N", "2i", 0.164, 0.7392, 0.0855], ["N", "2i", 0.2712, 0.9581, 0.0607], ["N", "2i", 0.3939, 0.1388, 0.1785], ["N", "2i", 0.4038, 0.9443, 0.3735], ["N", "2i", 0.3992, 0.3377, 0.9861], ["N", "2i", 0.5004, 0.8372, 0.6406], ["N", "2i", 0.4922, 0.3678, 0.1612], ["Cl", "2i", 0.0425, 0.6829, 0.9057], ["Cl", "2i", 0.4048, 0.5882, 0.6444]], "relaxed_in": "r²SCAN+rVV10", "starting_structure": "a measured one from the Crystallography Open Database"}, "values": {"electron_mass_mₑ": 4.9, "electron_masses_by_direction_mₑ": {"at 8° from a": 1.9, "at 18° from the normal to the ac plane": 14, "normal to the ab plane": "over 50"}, "electron_density_of_states_mass_mₑ": 6.1, "effective_density_of_conduction_states_at_300_K_per_cm3": 3.8e+20, "conduction_bottom_at": "zone-boundary point k = (0.5, 0, 0.5)", "distance_to_the_next_conduction_band_eV": 0.22, "hole_mass_mₑ": 8.7, "hole_masses_by_direction_mₑ": {"at 10° from [1−10]": 4.3, "at 17° from the normal to the ab plane": 10, "at 16° from [110]": "over 50"}, "hole_density_of_states_mass_mₑ": 9.0, "effective_density_of_valence_states_at_300_K_per_cm3": 6.8e+20, "valence_top_at": "zone-boundary point k = (0.5, 0.5, 0)", "distance_to_the_next_valence_band_eV": 0.0}, "ground_state": {"method": "r²SCAN+rVV10", "program": "dft", "energy_above_hull_meV_per_atom": 181, "magnetic_order": "none"}, "notes_on_the_results": {"notes": ["Electrons, whose edge lies at the zone-boundary point k = (0.5, 0, 0.5): 1.86 mₑ at 8° from a, 13.7 at 18° from the normal to the ac plane and 780 normal to the ab plane, with a harmonic mean of 4.92. Their density-of-states mass, with all bands and valleys, is 6.09 mₑ. At the edge's own wavevector, the next band lies 0.38 eV higher. Among the states within 0.1 eV of the edge, that vertical distance falls to about 0.22 eV.", "Holes, whose edge lies at the zone-boundary point k = (0.5, 0.5, 0): 4.29 mₑ at 10° from [1−10], 9.97 at 17° from the normal to the ab plane and 85 at 16° from [110], with a harmonic mean of 8.68. Their density-of-states mass, with all bands and valleys, is 9.02 mₑ. At the edge's own wavevector, the next band lies 0.07 eV lower. Among the states within 0.1 eV of the edge, that vertical distance falls to zero.", "HSE06 puts the valence top near k = (0.43, 0.25, −0.18), so the holes' masses may differ from these.", "The remaining notes are on the crystal's structure and ground state.", "Its volume ends 6% smaller than in the measured structure from which it began. The calculation leaves out thermal and zero-point expansion."], "on_the_method": {"known_error": "We have no test on crystals of molecules or on bands as narrow as its electrons' and holes', whose masses depend strongly on the functional, and whose real carriers often hop as small polarons."}}, "run_times": {"this_property": ["r²SCAN+rVV10 single point with band energies, 6 runs (74 atoms, 18 k-points): from 10 s (bands at 7 k-points) to 3.0 min (bands at 320 k-points) on 16 vCPUs, summing to 6.9 min.", "BoltzTraP2, band interpolation and Boltzmann transport (74 atoms, 9 bands, 303 irreducible k-points): 4 s on 4 vCPUs (AMD EPYC).", "Together these used 1.8 vCPU-hours."]}}